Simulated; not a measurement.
{"formula": "La3Ni8Ga", "space_group": "R3m", "property": "optical response and colour of a metal", "method": {"name": "r²SCAN", "program": "dft", "known_error": "In our tests on 21 metals, its reflectance near 633 nm missed the measured one by 4 percentage points in the median, but by 19 to 28 in copper, TiN and AuAl₂, and in an earlier test by 38 in VN."}, "notes": ["The spectrum is that of independent particles, without local fields or spin–orbit coupling. The free electrons' damping isn't calculated, but taken as 0.1 eV. The transitions between bands are smeared by 0.1 eV, and their lifetimes, which would smooth peaks and dips, are left out.", "A reflectance is a flat surface's at normal incidence, and the colour is that of its mirror reflection in daylight. They and ε are means over polarisations. The film is free-standing and has that mean ε, and the sunlight is AM1.5G. The sphere is far smaller than the wavelength, and a value for a range is a mean over photon energy.", "r²SCAN misplaces the f levels of La, so the transitions from or to them are unreliable.", "The lowest plasmon is taken as the first energy at which ε₁ rises through zero with an ε₂ under 2, or under 5 if that zero is sharp. The strongest peak of energy loss can lie far higher. Over 8 eV ε₁ often grazes zero, so the plasmon can be many eV wide, and another zero could have counted. Its energy hasn't been tested against measurement."], "structure": {"cell": {"a": 5.074, "c": 24.833}, "sites": [["La", "3a", 0, 0, 0], ["La", "3a", 0, 0, 0.1287], ["La", "3a", 0, 0, 0.5171], ["Ni", "3a", 0, 0, 0.3166], ["Ni", "3a", 0, 0, 0.8177], ["Ni", "9b", 0.1681, 0.8319, 0.3985], ["Ni", "9b", 0.1678, 0.8322, 0.9034], ["Ga", "3a", 0, 0, 0.643]], "relaxed_in": "r²SCAN", "starting_structure": "a calculated one from the Alexandria database"}, "values": {"unscreened_plasma_energy_of_free_electrons_eV": 2.4, "least_unscreened_plasma_energy_over_polarisations_eV": 1.75, "polarisation_of_plasmon_and_onset": "across c", "lowest_plasmon_eV": 12.91, "interband_onset_eV": null, "reflectance_percent": {"450 nm": 54, "550 nm": 55, "633 nm": 56, "650 nm": 56}, "permittivity_at_633_nm": {"ε1": 3.4, "ε2": 26}, "interband_ε2": {"0.5 eV": 59, "0.75 eV": 38, "1 eV": 43, "1.25 eV": 39, "1.5 eV": 29, "2 eV": 26, "3 eV": 18, "5 eV": 9.8}, "colour_CIELAB": {"L*": 79, "a*": 0, "b*": 2, "C*": 2}, "sunlight_absorbed_by_an_opaque_piece_percent": 42, "daylight_through_a_10_nm_film_percent": 19, "width_of_hyperbolic_range_eV": 0.0, "absorption_of_a_small_sphere_in_water_um2_per_um3": {"400 to 700 nm": 12, "700 to 1350 nm": 4.2}, "mean_interband_ε2_from_800_to_2500_nm": 40}, "ground_state": {"method": "r²SCAN", "program": "dft", "energy_above_hull_meV_per_atom": 77, "magnetic_order": "none"}, "notes_on_the_results": {"notes": ["The free electrons' plasma energy is 2.40 eV (2.7 across c and 1.8 along c). The plasmon is given for light polarised across c, where the crystal conducts best. That polarisation's ε₁ first rises through zero at 0.65 eV, but with an ε₂ of 42 that is too damped to count as a plasmon. The lowest zero that is sharp, or has little loss, is the plasmon at 12.91 eV.", "For light polarised across c, the ε₂ of the transitions between bands is already over 1 at 0.3 eV, the lowest energy that is looked at, so no onset is given. A clear window, in which it stays under 1 just above the plasmon, is looked for only where the plasmon lies under 5 eV.", "The absorption of a small sphere of it in water has no strong, clear peak between 0.5 and 5 eV, but rises to 54 μm² per μm³ by 5 eV. The sphere's plasmon needs ε₁ near −3.5 and a small ε₂.", "From 0.3 eV, the lowest energy that is looked at, to 0.64 eV, ε₁ is negative for one polarisation and positive for another, and that is the widest of several such stretches. But to count as hyperbolic it has to be larger in size than ε₂ in both, and no such range is 0.05 eV wide. Within that stretch it comes nearest at 0.48 eV, where ε is −21 + 64i across c and 11 + 73i along c."]}, "run_times": {"this_property": ["r²SCAN single point with independent-particle optics (12 atoms, 392 k-points, 231 bands, k·p interpolation between the k-points): 2.8 min on 4 vCPUs (AMD EPYC)."]}}